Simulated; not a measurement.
{"material": "amorphous SiO₂/largely crystalline HfO₂ with an oxide layer of 75% Ba and 25% Po", "family": "dipole layers between amorphous silica and largely crystalline hafnia", "design": {"dopant": "Ba", "codopant": "Po", "share": 25}, "added_cations_1e14_per_cm2": {"Ba": 5.44, "Po": 1.81}, "method": "Learned potentials made this structure. NEP89 quenched the two films, and PET-MAD relaxed them, and then, with every mass set to 25 u, melted the middle of the stack at 5000 K, held it at 3200 K for 4.5 ps, cooled it to 1400 K in 9 ps and then to 100 K, and relaxed it. r²SCAN at 500 eV (PAW, Γ point, dipole correction) then relaxed it for up to 12 steps, towards 0.12 eV/Å. Atoms tagged 0 stayed where the potentials put them, and those tagged 2 moved as one body. The undoped stacks' and crystalline oxides' values were calculated beforehand in the DFT code, with the same PAW files. A threshold shift is the vacuum step of a blank, which is the same stack with a layer of HfO₂, less this stack's.", "check_against_measurements": "This method missed its check: for six elements, differences between mean shifts were 0.32 V off, where 0.25 was allowed and predicting no change gives 0.44. That supports a large change's direction, and not its size. The other quantities are unchecked. No measured shift was compared for Ba. No measured shift was compared for Po.", "limits": "There is no silicon channel, gate metal or fixed charge, and the layer was put at the interface by hand. The potentials have no explicit long-range electrostatics. PET-MAD's energies favour large dipoles more than r²SCAN's do, so it probably exaggerates differences between layers. The slab's free faces can set its gap. The melt's height is fixed by an assumed volume for each oxide, which the added thickness mostly repeats.", "note": "This is one small glass. Its step scatters from glass to glass by 0.6 to 1.2 V, depending on the layer, so only the mean of many is a prediction. A state's shares are as the DFT code divides it among the atoms, and another division would give other shares.", "zero_of_the_shifts": "The blank only adds HfO₂ to HfO₂, which should shift nothing, yet its vacuum step lies 0.26 ± 0.05 V from that of the stack with no layer, for an unknown cause. So the zero of these shifts is unsure by about that much, and those from the blank were mostly more negative than the measured ones.", "threshold_shift_of_all_cells_V": {"mean": -1.208, "standard_error": 0.083, "cells": 128, "mean_from_the_stack_with_no_layer": -0.944}, "r2SCAN": {"vacuum_step_hafnia_less_silica_eV": -0.371, "slab_gap_eV": 2.931, "highest_filled_state_shares": {"O": 0.9, "Si": 0.0, "Hf": 0.04, "Ba": 0.01, "Po": 0.05}, "lowest_empty_state_shares": {"O": 0.5, "Si": 0.03, "Hf": 0.03, "Ba": 0.03, "Po": 0.41}, "threshold_shift_V": -0.924, "largest_force_left_eV_per_angstrom": 0.508, "dopants": {"Ba": {"effective_coordination_number": 5.44, "oxygen_bond_angstrom": 2.728, "share_of_its_oxygens_on_Si": 0.6, "share_of_its_oxygens_on_Hf": 0.44}, "Po": {"effective_coordination_number": 3.99, "oxygen_bond_angstrom": 2.116, "share_of_its_oxygens_on_Si": 0.25, "share_of_its_oxygens_on_Hf": 0.75}}, "Si_O_Si_bridges": 44, "oxygens_on_one_Si": 9, "O_O_bonds": 0}, "structure_from_the_learned_potentials": {"cell_angstrom": [10.5, 10.5, 30.0], "elements": "O O Si O O O O Si O O O Si O O O Si O Si Si O O O O O O O Si O Si Si O O O Si O O Si O Si O Si O O O O Si O O Si O Si O O O O Si O O Si O O Si Si O O Si Si O Si Si O O O O Hf O O O O O O O O O Hf Hf O Hf Hf O O Hf O Hf O O O Hf O Hf Hf O O O O O O Hf Hf O O O Hf Hf O O Hf O Hf O O Hf O O O Hf O O O O Hf Hf O Hf O O O Hf O O O O Hf Hf Ba Ba O O Po O Ba Ba O Ba O O O O Po O O Ba", "tags": "100010011000011001001011001001101010111110011001111100111000010011110011221211122212221211122112112121212221221112121211222212211112221121112121111111111111111111", "positions_angstrom": [[6.483, 9.132, 10.077], [10.329, 9.98, 5.614], [3.38, 1.358, 6.317], [6.757, 5.049, 8.511], [0.7, 9.178, 10.094], [6.169, 8.656, 5.814], [4.841, 9.188, 7.996], [3.773, 8.654, 12.031], [7.219, 6.31, 12.022], [3.032, 5.545, 5.389], [8.821, 7.913, 5.69], [7.364, 7.682, 6.357], [7.902, 3.769, 6.542], [8.531, 7.41, 10.368], [2.794, 2.15, 10.363], [0.332, 0.782, 6.432], [10.494, 8.426, 7.722], [4.055, 2.097, 9.356], [10.331, 9.633, 8.811], [9.469, 2.91, 8.538], [9.152, 4.786, 10.762], [4.723, 3.605, 9.138], [5.192, 5.831, 10.387], [5.101, 0.862, 9.723], [10.488, 4.592, 6.834], [1.016, 7.548, 5.423], [10.054, 3.774, 9.85], [3.54, 8.05, 6.051], [9.413, 3.357, 6.977], [5.66, 6.107, 11.916], [9.221, 1.038, 12.925], [0.295, 0.471, 8.036], [0.166, 2.594, 10.746], [10.304, 8.426, 6.092], [4.617, 7.25, 12.429], [1.853, 0.997, 5.996], [0.664, 8.355, 11.501], [7.395, 5.488, 15.166], [1.56, 2.126, 11.439], [5.003, 2.084, 12.459], [0.062, 0.194, 13.135], [9.912, 2.078, 6.11], [6.963, 6.157, 6.053], [6.591, 3.657, 10.924], [0.823, 4.676, 9.306], [3.625, 4.202, 6.155], [1.872, 6.428, 7.554], [2.209, 8.171, 12.068], [7.819, 8.457, 9.409], [3.968, 9.099, 10.487], [5.881, 4.514, 9.739], [10.317, 9.141, 12.628], [3.558, 1.579, 7.924], [3.666, 2.724, 5.465], [1.815, 3.074, 12.699], [5.075, 9.738, 9.506], [4.293, 9.632, 13.153], [4.324, 0.111, 5.85], [2.386, 6.914, 6.07], [5.187, 4.408, 6.522], [7.48, 7.823, 7.956], [8.935, 6.263, 11.572], [4.714, 9.126, 6.395], [2.556, 3.998, 7.378], [0.117, 6.833, 11.424], [8.526, 6.596, 14.661], [5.943, 3.338, 12.417], [1.315, 0.635, 12.053], [6.7, 4.818, 6.899], [1.29, 4.928, 7.79], [7.773, 8.027, 14.556], [8.775, 9.763, 9.216], [6.399, 5.735, 24.547], [1.149, 8.489, 22.786], [4.598, 5.789, 20.442], [1.141, 5.761, 22.595], [6.184, 1.753, 20.41], [1.537, 4.887, 15.067], [9.251, 6.011, 13.249], [4.653, 8.491, 22.775], [4.652, 0.516, 22.59], [6.4, 0.485, 24.542], [3.511, 7.241, 19.624], [2.897, 5.736, 24.541], [9.902, 9.609, 23.084], [8.148, 1.772, 24.179], [9.998, 3.883, 16.847], [8.148, 7.021, 24.177], [2.871, 3.296, 19.089], [3.496, 2.148, 17.51], [3.83, 9.852, 16.404], [4.649, 1.774, 24.173], [4.648, 3.24, 22.784], [4.594, 0.483, 20.603], [6.43, 4.593, 20.984], [9.899, 8.174, 24.611], [6.351, 2.459, 17.544], [8.05, 0.583, 20.335], [6.397, 8.176, 24.599], [6.375, 8.562, 19.099], [4.649, 7.026, 24.168], [8.028, 7.571, 18.751], [6.397, 2.926, 24.608], [3.107, 1.768, 20.393], [1.145, 3.237, 22.784], [9.896, 5.732, 24.547], [8.155, 8.486, 22.786], [1.315, 0.457, 20.273], [9.894, 4.356, 23.077], [9.896, 2.924, 24.604], [9.776, 7.365, 20.967], [8.047, 4.729, 18.872], [8.179, 6.228, 20.25], [2.896, 4.357, 23.077], [9.915, 10.338, 20.733], [2.902, 8.175, 24.598], [3.18, 8.526, 18.007], [9.902, 0.483, 24.556], [0.781, 5.634, 16.665], [2.926, 9.81, 21.025], [2.897, 2.925, 24.604], [2.902, 9.608, 23.073], [8.155, 0.51, 22.599], [4.65, 5.761, 22.591], [1.958, 7.33, 17.019], [1.147, 1.772, 24.176], [2.904, 0.484, 24.541], [5.68, 1.39, 15.302], [4.78, 10.134, 18.803], [6.397, 9.745, 20.947], [6.654, 3.387, 19.337], [6.399, 4.357, 23.078], [8.146, 3.232, 22.784], [1.146, 7.023, 24.175], [1.619, 9.717, 18.72], [10.076, 4.68, 20.811], [8.146, 5.76, 22.595], [9.983, 3.73, 18.8], [6.272, 7.05, 20.472], [0.875, 2.229, 19.32], [1.145, 0.514, 22.595], [7.647, 10.158, 18.633], [6.406, 9.609, 23.073], [4.897, 0.886, 17.149], [2.184, 5.518, 12.82], [9.83, 8.841, 17.425], [0.64, 0.424, 14.605], [5.195, 7.844, 17.668], [6.44, 3.449, 15.537], [2.938, 4.582, 20.903], [3.093, 1.161, 14.25], [6.895, 0.162, 12.905], [9.756, 6.675, 15.754], [9.964, 3.224, 14.299], [1.585, 4.559, 18.328], [8.572, 2.338, 19.523], [4.739, 4.305, 19.003], [7.172, 3.108, 13.506], [0.886, 6.31, 20.382], [5.176, 4.788, 12.799], [10.191, 6.071, 18.672], [5.376, 7.685, 15.221]]}, "structure_after_r2SCAN": {"cell_angstrom": [10.5, 10.5, 30.0], "elements": "O O Si O O O O Si O O O Si O O O Si O Si Si O O O O O O O Si O Si Si O O O Si O O Si O Si O Si O O O O Si O O Si O Si O O O O Si O O Si O O Si Si O O Si Si O Si Si O O O O Hf O O O O O O O O O Hf Hf O Hf Hf O O Hf O Hf O O O Hf O Hf Hf O O O O O O Hf Hf O O O Hf Hf O O Hf O Hf O O Hf O O O Hf O O O O Hf Hf O Hf O O O Hf O O O O Hf Hf Ba Ba O O Po O Ba Ba O Ba O O O O Po O O Ba", "tags": "100010011000011001001011001001101010111110011001111100111000010011110011221211122212221211122112112121212221221112121211222212211112221121112121111111111111111111", "positions_angstrom": [[6.489, 9.118, 10.067], [10.329, 9.98, 5.614], [3.38, 1.358, 6.317], [6.757, 5.049, 8.511], [0.709, 9.248, 10.104], [6.169, 8.656, 5.814], [4.841, 9.188, 7.996], [3.806, 8.774, 12.004], [7.276, 6.4, 11.876], [3.032, 5.545, 5.389], [8.821, 7.913, 5.69], [7.364, 7.682, 6.357], [7.902, 3.769, 6.542], [8.633, 7.447, 10.277], [2.837, 2.149, 10.395], [0.332, 0.782, 6.432], [10.494, 8.426, 7.722], [4.071, 2.092, 9.352], [10.331, 9.633, 8.811], [9.469, 2.91, 8.538], [9.224, 4.806, 10.741], [4.723, 3.605, 9.138], [5.145, 5.848, 10.353], [5.164, 0.894, 9.686], [10.488, 4.592, 6.834], [1.016, 7.548, 5.423], [10.089, 3.746, 9.851], [3.54, 8.05, 6.051], [9.413, 3.357, 6.977], [5.721, 6.23, 11.829], [9.457, 1.122, 13.275], [0.295, 0.471, 8.036], [0.206, 2.573, 10.766], [10.304, 8.426, 6.092], [4.696, 7.382, 12.323], [1.853, 0.997, 5.996], [0.708, 8.426, 11.514], [7.806, 5.507, 15.272], [1.608, 2.124, 11.49], [5.166, 2.224, 12.512], [0.25, 0.176, 13.288], [9.912, 2.078, 6.11], [6.963, 6.157, 6.053], [6.661, 3.732, 10.867], [0.871, 4.64, 9.313], [3.625, 4.202, 6.155], [1.872, 6.428, 7.554], [2.257, 8.258, 12.07], [7.833, 8.483, 9.383], [3.953, 9.198, 10.452], [5.865, 4.539, 9.715], [10.347, 9.205, 12.639], [3.558, 1.579, 7.924], [3.666, 2.724, 5.465], [1.857, 3.111, 12.722], [5.103, 9.768, 9.488], [4.376, 9.749, 13.104], [4.324, 0.111, 5.85], [2.386, 6.914, 6.07], [5.187, 4.408, 6.522], [7.48, 7.823, 7.956], [9.009, 6.32, 11.488], [4.714, 9.126, 6.395], [2.556, 3.998, 7.378], [0.186, 6.901, 11.374], [8.747, 6.746, 14.603], [6.078, 3.486, 12.379], [1.414, 0.652, 12.145], [6.7, 4.818, 6.899], [1.29, 4.928, 7.79], [7.832, 8.057, 14.455], [8.768, 9.801, 9.186], [7.01, 6.202, 24.14], [1.76, 8.956, 22.38], [5.225, 6.269, 20.046], [1.752, 6.228, 22.189], [6.679, 2.22, 19.701], [2.244, 5.524, 14.653], [9.273, 6.071, 13.15], [5.264, 8.957, 22.368], [5.263, 0.982, 22.183], [7.01, 0.951, 24.136], [3.959, 7.699, 19.417], [3.508, 6.203, 24.134], [10.513, 10.075, 22.678], [8.758, 2.238, 23.773], [10.672, 4.334, 16.499], [8.759, 7.487, 23.77], [3.557, 3.768, 18.709], [4.528, 2.522, 17.366], [4.649, 10.207, 16.193], [5.26, 2.24, 23.767], [5.259, 3.706, 22.378], [5.135, 0.999, 20.225], [6.984, 4.991, 20.581], [10.51, 8.64, 24.205], [7.343, 3.124, 16.942], [8.576, 1.07, 19.829], [7.008, 8.643, 24.192], [6.928, 8.964, 18.776], [5.26, 7.492, 23.762], [8.723, 8.234, 18.529], [7.008, 3.392, 24.202], [3.646, 2.275, 20.07], [1.756, 3.703, 22.377], [10.507, 6.198, 24.14], [8.766, 8.952, 22.38], [1.887, 0.969, 19.884], [10.505, 4.822, 22.67], [10.507, 3.39, 24.198], [10.488, 7.887, 20.609], [8.7, 5.306, 18.544], [8.894, 6.775, 19.924], [3.506, 4.824, 22.67], [10.436, 10.883, 20.164], [3.513, 8.642, 24.191], [3.734, 8.986, 17.825], [10.513, 0.95, 24.149], [1.386, 6.094, 16.263], [3.482, 10.3, 20.621], [3.507, 3.392, 24.197], [3.513, 10.075, 22.666], [8.766, 0.976, 22.192], [5.261, 6.227, 22.185], [2.571, 7.822, 16.69], [1.758, 2.239, 23.769], [3.514, 0.951, 24.134], [6.183, 1.736, 15.108], [5.269, 10.386, 18.587], [7.03, 10.267, 20.532], [7.278, 3.967, 18.882], [7.01, 4.824, 22.672], [8.756, 3.699, 22.378], [1.757, 7.489, 23.769], [2.185, 10.25, 18.313], [10.669, 5.163, 20.44], [8.757, 6.227, 22.188], [10.616, 4.231, 18.446], [6.908, 7.497, 20.154], [1.51, 2.738, 18.897], [1.755, 0.98, 22.188], [7.845, 10.804, 18.023], [7.016, 10.075, 22.667], [5.864, 1.119, 17.01], [2.434, 5.498, 12.219], [10.51, 9.312, 16.938], [0.961, 0.138, 14.713], [5.727, 8.061, 17.501], [6.44, 3.861, 15.318], [3.592, 5.03, 20.465], [3.359, 1.253, 14.388], [7.092, 0.275, 12.971], [10.134, 6.964, 15.462], [10.07, 3.557, 14.166], [2.324, 5.003, 17.831], [9.141, 2.843, 19.096], [5.395, 4.884, 18.501], [7.346, 3.451, 13.433], [1.569, 6.785, 20.01], [5.283, 4.928, 12.766], [10.885, 6.532, 18.286], [5.351, 7.828, 15.08]]}, "run_times": ["melt and quench of 2 cells with the learned potential PET-MAD, 64 runs (162 atoms): 1,970 to 12,846 s each on 4 vCPUs (AMD EPYC, Intel Xeon).", "r²SCAN relaxation, 128 runs (162 atoms): 371 to 2,532 s each on 16 vCPUs (AMD EPYC, Intel Xeon).", "HSE06 single point, 4 runs (162 atoms): 584 to 1,464 s each on 16 vCPUs (AMD EPYC, Intel Xeon)."]}